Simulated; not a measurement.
{"material": "amorphous Ti₀.₇Y₀.₃O₁.₈₅ on AlGaAs₂", "family": "amorphous insulators on silicon, germanium and other cubic channels", "design": {"channel": "AlGaAs2", "host": "Ti", "guest": "Y", "share": 0.3, "nitrogen": 0}, "what": "one periodic stack of amorphous Ti₀.₇Y₀.₃O₁.₈₅ and AlGaAs₂(001), with two interfaces", "formula": "Al24Ga24Ti32Y14As40O97", "method": "A stack is periodic, with two abrupt interfaces on AlGaAs₂(001), and has no native oxide, interlayer, hydrogen or fixed charge. Both of the channel's faces end in Al and Ga. The insulator has just enough extra anions to take the electrons of the faces' cut bonds. The channel is an unstrained, ordered cell of eight atoms, and not a random alloy. The insulator was melted and quenched between the faces by the learned potential PET-MAD, with every mass set to 25 u, under restraints that keep the channel whole, its back bonds free of anions, the anions apart and the film unpolarised. Then r²SCAN relaxed it for up to about eight steps at one k-point, with the channel's inner planes held, and lined up the two sides by the potentials at their atoms. The insulator's edges are medians over 6 cells of the glass alone, which PET-MAD quenched and r²SCAN relaxed. They are from PBE0 with 1/ε∞ of exact exchange, in one snapshot of PET-MAD's zero-point and 300 K vibrations. The channel's edges are HSE06's at r²SCAN's lattice, with the valence edge raised as spin–orbit coupling raises r²SCAN's. The code is our DFT code, but for the channel's lattice and spin–orbit shift and the glass's ε∞, which are VASP's.", "check_against_measurements": {"summary": "This method failed its check, against internal photoemission from one group on 12 channels and photoemission from seven groups on silicon. Between channels, a change in the insulator's conduction edge over the channel's valence edge was 0.68 eV off (root mean square), where 0.5 was allowed and predicting no change gives 0.70. A change of insulator was 0.69 eV off for electrons, against 0.64, and 0.87 for holes, against 0.92. Without silica, both were about twice as far off as predicting no change. Against internal photoemission, the conduction edges of insulators other than silica lay 0.5 eV too low on silicon, on average, and 0.5 eV too high on germanium. Barriers for holes were 0.7 eV too high on average, and Al₂O₃'s and HfO₂'s on silicon 0.9 to 2.3 eV too high. Nine of the alloy channels weren't compared, SiGe among them. The channel's gap, which the barrier for electrons subtracts, is unchecked, as are the density, the permittivity and the bonds.", "properties": {}}, "caveats": ["The potential feels no long-range field, and it sets where the ions near the interface end up, and so the interface's dipole. Melting eight pairs again in r²SCAN moved their mean barriers by up to 0.7 eV, and the standard errors leave that out.", "A stack has a gap if r²SCAN gives it over 0.3 eV at its one k-point. The others are averaged in, and the mean is unsound if they are the majority.", "By our own rule, a cell is partly crystallised if its cations' strongest Bragg peak is over half a perfect crystal's. Glassy ones have 0.15 to 0.4 of it, and some lie between.", "The hybrid's gaps of these glasses can miss those of real films by about 2 eV either way. Silica's is 9.9 eV against a measured 8.9 (Afanas'ev and Stesmans, 2000)."], "this_stack": {"electron_barrier_ev": 0.001, "hole_barrier_ev": 3.171, "r2scan_gap_at_one_k_point_ev": 0.7}, "mean_of_all_stacks": {"electron_barrier_ev": 0.202, "hole_barrier_ev": 2.969, "percent_with_a_gap": 100.0}, "partly_crystallised": false, "strongest_bragg_peak_of_the_cations": 0.195, "mean_atom_of_the_channel_faces": {"bonds_to_insulator_anions": 2.062, "bonds_to_insulator_cations": 0.125, "bonds_along_the_face": 0.0, "share_with_under_four_bonds": 0.0}, "largest_force_left_ev_angstrom": 0.103, "quench_ps": 13.8, "structure_from_learned_potential": {"lattice_angstrom": [[11.347, 0.0, 0.0], [0.0, 11.347, 0.0], [0.0, 0.0, 31.551]], "sites_fractional": [["Al", 0.0325, 0.0527, 0.4611], ["Ga", 0.2478, 0.2534, 0.4412], ["Al", 0.942, 0.4728, 0.4586], ["Ga", 0.2347, 0.7609, 0.4508], ["Al", 0.5384, 0.0592, 0.4495], ["Ga", 0.7465, 0.2552, 0.4379], ["Al", 0.5009, 0.5688, 0.46], ["Ga", 0.7358, 0.728, 0.4508], ["As", 0.1118, 0.3891, 0.4089], ["As", 0.3838, 0.1314, 0.4014], ["As", 0.1147, 0.8938, 0.4096], ["As", 0.3677, 0.6396, 0.4054], ["As", 0.6053, 0.3918, 0.4074], ["As", 0.8875, 0.1255, 0.4047], ["As", 0.6241, 0.8833, 0.4104], ["As", 0.8763, 0.6227, 0.406], ["Al", 0.0033, 0.2549, 0.3599], ["Ga", 0.2504, 0.9991, 0.3609], ["Al", 0.0016, 0.7539, 0.3623], ["Ga", 0.248, 0.5022, 0.3618], ["Al", 0.5062, 0.2595, 0.3586], ["Ga", 0.7545, 0.9991, 0.362], ["Al", 0.5022, 0.7578, 0.3613], ["Ga", 0.7453, 0.4992, 0.3613], ["As", 0.1246, 0.125, 0.3147], ["As", 0.3754, 0.375, 0.3147], ["As", 0.1246, 0.625, 0.3147], ["As", 0.3754, 0.875, 0.3147], ["As", 0.6246, 0.125, 0.3147], ["As", 0.8754, 0.375, 0.3147], ["As", 0.6246, 0.625, 0.3147], ["As", 0.8754, 0.875, 0.3147], ["Al", 0.0, 0.0, 0.2697], ["Ga", 0.25, 0.25, 0.2697], ["Al", 0.0, 0.5, 0.2697], ["Ga", 0.25, 0.75, 0.2697], ["Al", 0.5, 0.0, 0.2697], ["Ga", 0.75, 0.25, 0.2697], ["Al", 0.5, 0.5, 0.2697], ["Ga", 0.75, 0.75, 0.2697], ["As", 0.1246, 0.375, 0.2248], ["As", 0.3754, 0.125, 0.2248], ["As", 0.1246, 0.875, 0.2248], ["As", 0.3754, 0.625, 0.2248], ["As", 0.6246, 0.375, 0.2248], ["As", 0.8754, 0.125, 0.2248], ["As", 0.6246, 0.875, 0.2248], ["As", 0.8754, 0.625, 0.2248], ["Al", 0.0, 0.25, 0.1798], ["Ga", 0.25, 0.0, 0.1798], ["Al", 0.0, 0.75, 0.1798], ["Ga", 0.25, 0.5, 0.1798], ["Al", 0.5, 0.25, 0.1798], ["Ga", 0.75, 0.0, 0.1798], ["Al", 0.5, 0.75, 0.1798], ["Ga", 0.75, 0.5, 0.1798], ["As", 0.1246, 0.125, 0.1349], ["As", 0.3754, 0.375, 0.1349], ["As", 0.1246, 0.625, 0.1349], ["As", 0.3754, 0.875, 0.1349], ["As", 0.6246, 0.125, 0.1349], ["As", 0.8754, 0.375, 0.1349], ["As", 0.6246, 0.625, 0.1349], ["As", 0.8754, 0.875, 0.1349], ["Al", 0.0051, 0.9928, 0.0907], ["Ga", 0.2479, 0.2533, 0.0907], ["Al", 0.0, 0.5013, 0.0875], ["Ga", 0.2526, 0.7457, 0.0866], ["Al", 0.5044, 0.9948, 0.0916], ["Ga", 0.7518, 0.2464, 0.088], ["Al", 0.5036, 0.4948, 0.0876], ["Ga", 0.7628, 0.7341, 0.091], ["As", 0.1231, 0.371, 0.0429], ["As", 0.3819, 0.1276, 0.0506], ["As", 0.1213, 0.8687, 0.0434], ["As", 0.3835, 0.617, 0.0385], ["As", 0.6257, 0.3653, 0.0398], ["As", 0.8801, 0.1142, 0.0454], ["As", 0.6249, 0.8539, 0.0506], ["As", 0.8883, 0.6295, 0.0401], ["Al", 0.0236, 0.2166, 0.9991], ["Ga", 0.2348, 0.0266, 0.0092], ["Al", 0.0051, 0.783, 0.9802], ["Ga", 0.2732, 0.4653, 0.9974], ["Al", 0.4786, 0.2495, 0.9972], ["Ga", 0.771, 0.9572, 0.0101], ["Al", 0.543, 0.7173, 0.9968], ["Ga", 0.7439, 0.5104, 0.9999], ["O", 0.6192, 0.8392, 0.7636], ["Ti", 0.6128, 0.3549, 0.6656], ["Y", 0.1239, 0.4127, 0.6041], ["O", 0.921, 0.4552, 0.6083], ["O", 0.1366, 0.1439, 0.7065], ["Ti", 0.5118, 0.4706, 0.8545], ["Ti", 0.7952, 0.5781, 0.6219], ["Ti", 0.8812, 0.3546, 0.9168], ["O", 0.6416, 0.0548, 0.7195], ["O", 0.5505, 0.8803, 0.6476], ["O", 0.8353, 0.2586, 0.5783], ["O", 0.5841, 0.3392, 0.726], ["O", 0.534, 0.0492, 0.7973], ["O", 0.0924, 0.036, 0.6131], ["O", 0.3783, 0.3495, 0.9753], ["Ti", 0.505, 0.9877, 0.9503], ["O", 0.3018, 0.073, 0.6341], ["Ti", 0.1449, 0.6775, 0.8029], ["Y", 0.4191, 0.8814, 0.7891], ["O", 0.9741, 0.8267, 0.6647], ["O", 0.1088, 0.2493, 0.5577], ["O", 0.8585, 0.2493, 0.8723], ["Ti", 0.403, 0.9281, 0.5272], ["O", 0.7488, 0.706, 0.662], ["Y", 0.9319, 0.0794, 0.5716], ["Ti", 0.2254, 0.186, 0.5288], ["O", 0.2223, 0.4932, 0.9405], ["O", 0.266, 0.0213, 0.5464], ["O", 0.3973, 0.7863, 0.7257], ["Ti", 0.5092, 0.477, 0.7417], ["O", 0.3286, 0.7949, 0.8939], ["O", 0.8094, 0.7855, 0.5002], ["Ti", 0.2424, 0.1191, 0.8506], ["O", 0.1603, 0.5323, 0.7758], ["O", 0.4962, 0.1957, 0.6697], ["Ti", 0.8576, 0.1066, 0.846], ["O", 0.6789, 0.774, 0.9058], ["O", 0.1068, 0.5058, 0.6734], ["O", 0.3487, 0.8254, 0.4904], ["O", 0.348, 0.4664, 0.7349], ["O", 0.9882, 0.0435, 0.816], ["Ti", 0.5381, 0.8094, 0.5967], ["Ti", 0.8499, 0.832, 0.6322], ["Y", 0.438, 0.3863, 0.5396], ["O", 0.9283, 0.2754, 0.9611], ["O", 0.8697, 0.8651, 0.9713], ["O", 0.7439, 0.1166, 0.8077], ["O", 0.5164, 0.6065, 0.9028], ["O", 0.4884, 0.4172, 0.7988], ["O", 0.7114, 0.5404, 0.5777], ["O", 0.7227, 0.2374, 0.6544], ["Ti", 0.4849, 0.7652, 0.897], ["O", 0.5628, 0.882, 0.5406], ["O", 0.8429, 0.3557, 0.4703], ["O", 0.5155, 0.1483, 0.9572], ["O", 0.3518, 0.0087, 0.7269], ["O", 0.5942, 0.6112, 0.7594], ["O", 0.1512, 0.6922, 0.4948], ["O", 0.3114, 0.2219, 0.7654], ["Ti", 0.0942, 0.5659, 0.9152], ["O", 0.3716, 0.838, 0.5779], ["Y", 0.5803, 0.7279, 0.6961], ["O", 0.6758, 0.9736, 0.9608], ["O", 0.4748, 0.0635, 0.5018], ["Ti", 0.1467, 0.1606, 0.6505], ["O", 0.5229, 0.7698, 0.8363], ["O", 0.0068, 0.2512, 0.641], ["O", 0.1994, 0.275, 0.8507], ["O", 0.7512, 0.4456, 0.6586], ["Y", 0.7931, 0.4117, 0.5364], ["O", 0.171, 0.0263, 0.889], ["O", 0.2657, 0.0195, 0.8057], ["O", 0.6531, 0.1472, 0.4692], ["O", 0.7551, 0.0324, 0.8842], ["O", 0.1246, 0.5903, 0.5782], ["O", 0.6149, 0.3005, 0.5332], ["Y", 0.0959, 0.7002, 0.6393], ["Y", 0.5715, 0.1271, 0.8611], ["Y", 0.4878, 0.1685, 0.7381], ["O", 0.3065, 0.301, 0.4942], ["O", 0.331, 0.9781, 0.9613], ["Ti", 0.2308, 0.0852, 0.7498], ["O", 0.2738, 0.7528, 0.8044], ["O", 0.6369, 0.6189, 0.4729], ["Y", 0.9898, 0.7064, 0.5366], ["O", 0.7919, 0.7448, 0.8177], ["O", 0.2351, 0.8503, 0.6534], ["O", 0.0131, 0.7829, 0.8], ["O", 0.6508, 0.6268, 0.973], ["O", 0.4146, 0.5504, 0.5051], ["Ti", 0.6456, 0.6988, 0.8067], ["O", 0.9362, 0.5323, 0.5097], ["O", 0.1368, 0.1293, 0.9831], ["O", 0.0088, 0.4371, 0.9026], ["O", 0.1637, 0.7081, 0.719], ["O", 0.7012, 0.7903, 0.5888], ["O", 0.3456, 0.238, 0.5676], ["O", 0.1164, 0.8463, 0.9473], ["Ti", 0.4234, 0.5316, 0.6325], ["O", 0.3098, 0.5973, 0.6653], ["O", 0.2496, 0.2876, 0.642], ["O", 0.3819, 0.1541, 0.8749], ["Ti", 0.7491, 0.8774, 0.5423], ["Y", 0.6411, 0.061, 0.6459], ["O", 0.9754, 0.0297, 0.5098], ["Ti", 0.2552, 0.8436, 0.7089], ["O", 0.5346, 0.5274, 0.6841], ["Ti", 0.8601, 0.3168, 0.6308], ["O", 0.0232, 0.6412, 0.9564], ["O", 0.515, 0.9619, 0.8952], ["Ti", 0.3921, 0.1985, 0.6222], ["O", 0.1582, 0.1403, 0.4723], ["Ti", 0.2118, 0.5521, 0.7112], ["Ti", 0.7753, 0.8973, 0.9193], ["O", 0.8486, 0.627, 0.8891], ["Ti", 0.2334, 0.9076, 0.9203], ["O", 0.1328, 0.9363, 0.7428], ["Ti", 0.9941, 0.9299, 0.7747], ["O", 0.1367, 0.8146, 0.5781], ["O", 0.7361, 0.0482, 0.5457], ["O", 0.8112, 0.9908, 0.6346], ["O", 0.3312, 0.495, 0.5857], ["O", 0.3489, 0.4726, 0.86], ["Ti", 0.6912, 0.9888, 0.7662], ["O", 0.5334, 0.1191, 0.5887], ["O", 0.5341, 0.3364, 0.8821], ["Y", 0.2824, 0.6619, 0.5445], ["O", 0.8468, 0.9448, 0.7552], ["O", 0.5007, 0.3782, 0.6219], ["Y", 0.2825, 0.3929, 0.7991], ["Ti", 0.9213, 0.7331, 0.854], ["O", 0.9112, 0.8599, 0.886], ["O", 0.4923, 0.8105, 0.9569], ["Ti", 0.6058, 0.1392, 0.5346], ["O", 0.0836, 0.6497, 0.8602], ["O", 0.502, 0.6599, 0.6139], ["O", 0.9171, 0.6808, 0.6051], ["O", 0.7634, 0.4603, 0.9388], ["Y", 0.3296, 0.3318, 0.9062], ["Ti", 0.6984, 0.6037, 0.909], ["O", 0.6555, 0.5644, 0.847], ["O", 0.8934, 0.8804, 0.5702], ["Ti", 0.2175, 0.9369, 0.5979]]}, "structure_after_r2scan": {"lattice_angstrom": [[11.347, 0.0, 0.0], [0.0, 11.347, 0.0], [0.0, 0.0, 31.551]], "sites_fractional": [["Al", 0.0343, 0.0494, 0.4604], ["Ga", 0.2475, 0.2529, 0.4401], ["Al", 0.9428, 0.4709, 0.4578], ["Ga", 0.2343, 0.7578, 0.4503], ["Al", 0.5372, 0.0574, 0.4485], ["Ga", 0.7458, 0.2547, 0.4381], ["Al", 0.499, 0.5638, 0.4573], ["Ga", 0.7333, 0.7293, 0.4471], ["As", 0.1116, 0.3887, 0.4086], ["As", 0.3821, 0.1299, 0.4012], ["As", 0.1151, 0.8916, 0.4094], ["As", 0.3644, 0.6387, 0.4044], ["As", 0.6052, 0.3913, 0.4075], ["As", 0.8868, 0.1248, 0.4052], ["As", 0.6235, 0.8851, 0.4089], ["As", 0.8761, 0.6211, 0.4054], ["Al", 0.0025, 0.2538, 0.3601], ["Ga", 0.2498, 0.998, 0.3604], ["Al", 0.0013, 0.7529, 0.362], ["Ga", 0.2472, 0.5015, 0.3611], ["Al", 0.5049, 0.2583, 0.3586], ["Ga", 0.7549, 0.0003, 0.3614], ["Al", 0.5009, 0.7573, 0.3612], ["Ga", 0.7451, 0.4989, 0.3609], ["As", 0.1246, 0.125, 0.3147], ["As", 0.3754, 0.375, 0.3147], ["As", 0.1246, 0.625, 0.3147], ["As", 0.3754, 0.875, 0.3147], ["As", 0.6246, 0.125, 0.3147], ["As", 0.8754, 0.375, 0.3147], ["As", 0.6246, 0.625, 0.3147], ["As", 0.8754, 0.875, 0.3147], ["Al", 0.0, 0.0, 0.2697], ["Ga", 0.25, 0.25, 0.2697], ["Al", 0.0, 0.5, 0.2697], ["Ga", 0.25, 0.75, 0.2697], ["Al", 0.5, 0.0, 0.2697], ["Ga", 0.75, 0.25, 0.2697], ["Al", 0.5, 0.5, 0.2697], ["Ga", 0.75, 0.75, 0.2697], ["As", 0.1246, 0.375, 0.2248], ["As", 0.3754, 0.125, 0.2248], ["As", 0.1246, 0.875, 0.2248], ["As", 0.3754, 0.625, 0.2248], ["As", 0.6246, 0.375, 0.2248], ["As", 0.8754, 0.125, 0.2248], ["As", 0.6246, 0.875, 0.2248], ["As", 0.8754, 0.625, 0.2248], ["Al", 0.0, 0.25, 0.1798], ["Ga", 0.25, 0.0, 0.1798], ["Al", 0.0, 0.75, 0.1798], ["Ga", 0.25, 0.5, 0.1798], ["Al", 0.5, 0.25, 0.1798], ["Ga", 0.75, 0.0, 0.1798], ["Al", 0.5, 0.75, 0.1798], ["Ga", 0.75, 0.5, 0.1798], ["As", 0.1246, 0.125, 0.1349], ["As", 0.3754, 0.375, 0.1349], ["As", 0.1246, 0.625, 0.1349], ["As", 0.3754, 0.875, 0.1349], ["As", 0.6246, 0.125, 0.1349], ["As", 0.8754, 0.375, 0.1349], ["As", 0.6246, 0.625, 0.1349], ["As", 0.8754, 0.875, 0.1349], ["Al", 0.0049, 0.9927, 0.0903], ["Ga", 0.2487, 0.2528, 0.0909], ["Al", 0.001, 0.5007, 0.0872], ["Ga", 0.2527, 0.7459, 0.0873], ["Al", 0.5042, 0.995, 0.0912], ["Ga", 0.7524, 0.2459, 0.0886], ["Al", 0.5036, 0.4945, 0.0874], ["Ga", 0.7627, 0.7349, 0.0911], ["As", 0.1241, 0.3691, 0.0419], ["As", 0.3826, 0.1279, 0.0495], ["As", 0.1222, 0.8675, 0.0427], ["As", 0.3828, 0.6169, 0.038], ["As", 0.6261, 0.3633, 0.0394], ["As", 0.8803, 0.1151, 0.0446], ["As", 0.6254, 0.8543, 0.0496], ["As", 0.8887, 0.6306, 0.0391], ["Al", 0.025, 0.2147, 0.9982], ["Ga", 0.2342, 0.0269, 0.0088], ["Al", 0.0049, 0.7781, 0.9805], ["Ga", 0.2754, 0.4632, 0.9969], ["Al", 0.4803, 0.2482, 0.9959], ["Ga", 0.7725, 0.9577, 0.0095], ["Al", 0.5427, 0.7165, 0.9969], ["Ga", 0.7447, 0.508, 0.0], ["O", 0.6159, 0.8379, 0.7628], ["Ti", 0.6134, 0.3439, 0.6644], ["Y", 0.1247, 0.4128, 0.6029], ["O", 0.9129, 0.4421, 0.6017], ["O", 0.1422, 0.1419, 0.7051], ["Ti", 0.5078, 0.4679, 0.8524], ["Ti", 0.7895, 0.5678, 0.6191], ["Ti", 0.8807, 0.3543, 0.9163], ["O", 0.6404, 0.0506, 0.7198], ["O", 0.5487, 0.8657, 0.646], ["O", 0.8386, 0.2374, 0.5793], ["O", 0.5823, 0.3399, 0.7242], ["O", 0.5352, 0.0464, 0.7975], ["O", 0.0918, 0.0403, 0.6119], ["O", 0.3796, 0.3477, 0.9738], ["Ti", 0.506, 0.9861, 0.9503], ["O", 0.303, 0.0718, 0.6325], ["Ti", 0.1427, 0.6739, 0.8039], ["Y", 0.4185, 0.8789, 0.7891], ["O", 0.967, 0.8232, 0.6626], ["O", 0.1175, 0.2592, 0.556], ["O", 0.8524, 0.2502, 0.8717], ["Ti", 0.3988, 0.9268, 0.5264], ["O", 0.7431, 0.6957, 0.6605], ["Y", 0.9266, 0.0571, 0.5704], ["Ti", 0.2284, 0.1868, 0.5273], ["O", 0.2229, 0.4904, 0.9396], ["O", 0.2628, 0.0193, 0.5448], ["O", 0.3949, 0.7852, 0.7247], ["Ti", 0.5045, 0.4777, 0.7389], ["O", 0.3289, 0.7958, 0.8928], ["O", 0.8074, 0.781, 0.4975], ["Ti", 0.2435, 0.116, 0.8502], ["O", 0.1578, 0.5329, 0.7741], ["O", 0.497, 0.1914, 0.6698], ["Ti", 0.8568, 0.107, 0.8459], ["O", 0.6796, 0.7709, 0.9057], ["O", 0.0985, 0.5038, 0.6727], ["O", 0.3495, 0.8251, 0.4889], ["O", 0.3434, 0.463, 0.7323], ["O", 0.9876, 0.0423, 0.8159], ["Ti", 0.5341, 0.7975, 0.5942], ["Ti", 0.842, 0.8184, 0.6308], ["Y", 0.4447, 0.3812, 0.5378], ["O", 0.9295, 0.2734, 0.9598], ["O", 0.8711, 0.8639, 0.9704], ["O", 0.7435, 0.1163, 0.8075], ["O", 0.5174, 0.6047, 0.9019], ["O", 0.4828, 0.4159, 0.7966], ["O", 0.7075, 0.528, 0.5748], ["O", 0.7231, 0.2265, 0.6542], ["Ti", 0.4844, 0.7661, 0.8968], ["O", 0.5593, 0.8746, 0.5405], ["O", 0.8446, 0.3533, 0.47], ["O", 0.5162, 0.1476, 0.9548], ["O", 0.3538, 0.0087, 0.7267], ["O", 0.5897, 0.6094, 0.7585], ["O", 0.1558, 0.6887, 0.4955], ["O", 0.3113, 0.2193, 0.7652], ["Ti", 0.0943, 0.5614, 0.915], ["O", 0.366, 0.8383, 0.5772], ["Y", 0.5818, 0.7291, 0.6985], ["O", 0.6766, 0.9726, 0.9597], ["O", 0.4763, 0.0589, 0.5013], ["Ti", 0.15, 0.1609, 0.6491], ["O", 0.5225, 0.7691, 0.8361], ["O", 0.012, 0.2564, 0.6421], ["O", 0.2004, 0.2716, 0.8494], ["O", 0.7504, 0.4356, 0.6562], ["Y", 0.806, 0.3995, 0.5376], ["O", 0.1716, 0.0245, 0.8887], ["O", 0.2664, 0.0154, 0.8052], ["O", 0.6514, 0.1458, 0.468], ["O", 0.7586, 0.0274, 0.8833], ["O", 0.1271, 0.5927, 0.5785], ["O", 0.6229, 0.2922, 0.5337], ["Y", 0.0949, 0.7002, 0.639], ["Y", 0.5732, 0.1263, 0.8625], ["Y", 0.4885, 0.1678, 0.739], ["O", 0.3118, 0.2979, 0.4928], ["O", 0.3319, 0.9748, 0.9609], ["Ti", 0.2316, 0.0822, 0.7493], ["O", 0.2718, 0.7502, 0.8023], ["O", 0.6297, 0.6265, 0.4688], ["Y", 0.992, 0.702, 0.536], ["O", 0.7909, 0.7391, 0.8155], ["O", 0.2331, 0.8519, 0.6531], ["O", 0.0127, 0.7785, 0.7994], ["O", 0.651, 0.6255, 0.9726], ["O", 0.4158, 0.5444, 0.5036], ["Ti", 0.6436, 0.6922, 0.8071], ["O", 0.9399, 0.5286, 0.5092], ["O", 0.1377, 0.1278, 0.9806], ["O", 0.0098, 0.433, 0.9006], ["O", 0.1605, 0.7062, 0.715], ["O", 0.6943, 0.7684, 0.5859], ["O", 0.3555, 0.2293, 0.5653], ["O", 0.1161, 0.8408, 0.9467], ["Ti", 0.4173, 0.524, 0.63], ["O", 0.3012, 0.5914, 0.6615], ["O", 0.2538, 0.2864, 0.6394], ["O", 0.3835, 0.151, 0.8737], ["Ti", 0.7408, 0.8627, 0.5401], ["Y", 0.6347, 0.0504, 0.6466], ["O", 0.9823, 0.0182, 0.5093], ["Ti", 0.2522, 0.8417, 0.7085], ["O", 0.5278, 0.5334, 0.6822], ["Ti", 0.8614, 0.3055, 0.63], ["O", 0.0197, 0.6382, 0.9546], ["O", 0.5157, 0.9591, 0.8951], ["Ti", 0.3944, 0.1969, 0.6207], ["O", 0.1572, 0.1414, 0.4715], ["Ti", 0.2062, 0.5496, 0.7095], ["Ti", 0.778, 0.8934, 0.9196], ["O", 0.8423, 0.6161, 0.8866], ["Ti", 0.2328, 0.9061, 0.9207], ["O", 0.1303, 0.9348, 0.7424], ["Ti", 0.9925, 0.9272, 0.7754], ["O", 0.1283, 0.8188, 0.5787], ["O", 0.7363, 0.0332, 0.541], ["O", 0.7994, 0.9764, 0.6311], ["O", 0.3254, 0.4788, 0.5838], ["O", 0.3458, 0.4708, 0.8589], ["Ti", 0.6884, 0.9861, 0.7672], ["O", 0.5384, 0.1114, 0.5887], ["O", 0.5319, 0.334, 0.8799], ["Y", 0.2891, 0.6541, 0.5441], ["O", 0.8457, 0.9409, 0.7559], ["O", 0.5018, 0.3727, 0.6212], ["Y", 0.2793, 0.3912, 0.7981], ["Ti", 0.9171, 0.723, 0.8535], ["O", 0.9097, 0.8502, 0.8849], ["O", 0.4931, 0.8084, 0.9562], ["Ti", 0.6093, 0.1322, 0.5339], ["O", 0.0821, 0.6443, 0.8599], ["O", 0.4815, 0.6454, 0.6014], ["O", 0.9142, 0.6685, 0.6048], ["O", 0.7613, 0.4576, 0.9385], ["Y", 0.3297, 0.3289, 0.9057], ["Ti", 0.693, 0.6009, 0.9106], ["O", 0.6503, 0.5613, 0.8444], ["O", 0.8861, 0.8638, 0.5689], ["Ti", 0.2164, 0.9365, 0.597]]}, "definitions": "The barrier for holes is the channel's valence edge less the insulator's, and that for electrons is the insulator's conduction edge less the channel's. By our own rule, the glass's valence edge passes over one filled level for every 20 anions, which in oxides usually puts it 0.2 to 0.7 eV under the highest, and with nitrogen can put it further. Its conduction edge passes over up to as many empty levels that are spread over fewer than ten atoms.", "run_times": ["r²SCAN and HSE06 on the channel's crystal in our DFT code (8 atoms): 41 s on 16 vCPUs (AMD EPYC).", "melt, quench and vibrations of the glass with PET-MAD, 6 runs (97 atoms): 1,514 to 4,468 s each on 4 vCPUs (AMD EPYC).", "r²SCAN relaxation of the glass in our DFT code, 6 runs (97 atoms): 209 to 408 s each on 16 vCPUs (AMD EPYC).", "levels of the glass in our DFT code, once with HSE06 and twice with dielectric-dependent PBE0, 6 runs (97 atoms): 216 to 552 s each on 16 vCPUs (AMD EPYC, Intel Xeon).", "melt and quench of the insulator on the channel with PET-MAD, 10 runs (231 atoms): 624 to 1,528 s each on 16 vCPUs (AMD EPYC, Intel Xeon).", "r²SCAN relaxation of the stack in our DFT code, 10 runs (231 atoms): 316 to 683 s each on 16 vCPUs (Intel Xeon)."]}